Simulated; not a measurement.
{"formula": "ZrO2", "space_group": "Pca2_1", "property": "point defect", "of": {"defect": "H on O's site", "site": ["O", "4a", 0.1342, 0.4323, 0.3582]}, "method": {"name": "HSE06 supercell at one k-point, with the atoms relaxed from where r²SCAN left them after a search in PBEsol, and corrected for its size, with r²SCAN's changes of energy in a larger supercell of 192 atoms", "program": "VASP 6.6.1, with our DFT code for the band gap and the permittivities, and pydefect 0.10.1 for the correction", "known_error": "This sort of defect wasn't checked systematically, but donors' levels deeper than 0.1 eV were 0.3 eV from measured ones on average, and anion vacancies' 0.5 eV; those tests had no larger supercell and no relaxation in the hybrid. This method failed a later check on impurities of many sorts, though it would have passed without the cases in Ge. It missed 11 of 52 measured levels, and we allowed at most a fifth. With each missed one put at a band edge, it was off by 17% of the gap on average, and a guess of mid-gap by 24%. That leaves out 54 more, which it hadn't settled or hadn't been run for. Of the 33 in hosts other than Ge it missed 2, and was off by 9%, against that guess's 24%."}, "notes": ["Only the nearest neighbours are listed, so longer bonds may be left out. An element's sites are numbered in the order in which the structure lists them.", "The remaining notes are on the crystal's structure and ground state.", "The gap in r²SCAN is typically 20 to 30% too narrow, by our tests."], "caution": "Some of these results are doubtful; see the notes after them.", "structure": {"cell": {"a": 5.287, "b": 5.073, "c": 5.098}, "sites": [["Zr", "4a", 0.0306, 0.2336, 0], ["O", "4a", 0.1342, 0.4323, 0.3582], ["O", "4a", 0.2294, 0.9637, 0.7512]], "relaxed_in": "r²SCAN", "starting_structure": "a calculated one from the Materials Project"}, "values": {"host_band_gap_eV": 5.51, "stable_charges": [1, -1], "further_charges_may_be_stable": true, "transition_levels": [{"charges": "+1/-1", "above_valence_band_eV": 4.91, "below_conduction_band_eV": 0.6}]}, "ground_state": {"method": "r²SCAN", "program": "our DFT code", "energy_above_hull_meV_per_atom": 17, "magnetic_order": "none"}, "notes_on_the_results": {"notes": ["Charges from +1 to −3 were calculated, in a supercell of 96 atoms whose images lie 10.6 Å apart. There, at one mean-value k-point, away from Γ, VASP relaxed 43 defect structures with PBEsol, and then, with r²SCAN, the best at each charge that the defect held. A relaxation stops, often at its first step in the second functional, once it is predicted to gain under 4 meV more in the first or 8 meV in the second, and that gain is counted. One that runs out of steps may have up to 50 meV left. The size correction (after Kumagai and Oba) uses a static permittivity of 22 to 28 by axis. Each of two sites of O had its own search through the charges. The numbers here are for the site O1, on which the defect costs least in r²SCAN, to within 0.05 eV, at a charge of 0.", "VASP then relaxed the perfect cell and six of the defect's structures in HSE06, on the same lattice. The perfect cell's atoms moved by up to 0.02 Å, which gained 0.04 eV, and the defect's structures were given the same moves beforehand. The valence-band top is the perfect cell's highest level, moved by r²SCAN's step from its k-point to the true top. The gap of 5.51 eV is HSE06's by our DFT code on r²SCAN's structure, plus the 0.01 eV by which relaxing widened it at the cell's k-point.", "The study in r²SCAN has these doubts. A charge more negative than −1 would be unusual for this defect, and isn't counted. Its last electrons may be trapped on the host's atoms beside it. By this method an electron also traps itself in the perfect crystal, by perhaps 0.28 eV, so no more than the rest of its depth binds it to the defect. Whether a charge more negative than −1 is stable isn't known, since that turns on an energy that this method can't give. The hybrid started only from its structures, so a level beside a charge of −2 isn't settled here either.", "With r²SCAN, VASP also relaxed the states that are stable or nearly so in a larger supercell, of 192 atoms whose images lie 14.4 Å apart, and corrected them likewise. That changed their energies by 0.00 eV at +1, 0.00 eV at 0, +0.01 eV at −1, +0.03 eV at −2 and +0.05 eV at −3. HSE06 wasn't run in that cell, and its energies at those charges are given the same changes.", "As the Fermi level rises through the gap, the defect's charge seems to go from +1 to −1, then −2, then −3. (+1/−1) lies 4.91 eV above the valence-band top and 0.60 eV below the conduction-band bottom. It takes more than one electron at once, but there the charge 0 lies 0.06 eV higher, so near that a negative U isn't shown. (−1/−2) isn't settled, and came out 5.03 eV above the valence-band top and 0.48 eV below the conduction-band bottom. (−2/−3) isn't settled, and came out 5.20 eV above the valence-band top and 0.31 eV below the conduction-band bottom.", "Counting from the valence-band top, the study from r²SCAN's energies, in HSE06's gap of 5.50 eV on r²SCAN's structure, has (+1/0) at 4.74 eV; (0/−1) at 4.82 eV; (−1/−2) at 4.95 eV; (−2/−3) at 5.15 eV. That study's energy at a charge of 0 isn't plain r²SCAN's, whose self-interaction tends to spread a carrier. The trapped electron's energy is taken from its orbital, as calculated in the same structure without that carrier. Not all of that study's levels are settled.", "At a charge of +1, it has 3 Zr at 2.13 to 2.30 Å and 1 O at 2.46 Å, where O had 3 Zr at 2.04 to 2.16 Å and 1 O at 2.54 Å. At a charge of −1, it has 3 Zr at 2.06 to 2.31 Å and 1 O at 2.49 Å, where O had 3 Zr at 2.04 to 2.16 Å, and lies 0.4 Å off the site. At a charge of −2, with one unpaired electron and 78% of the atoms' spin on two Zr, it has 3 Zr at 2.01 to 2.10 Å, where O had 3 Zr at 2.04 to 2.16 Å, and lies 0.4 Å off the site. At a charge of −3, it has 3 Zr at 1.99 to 2.11 Å, where O had 3 Zr at 2.04 to 2.16 Å, and lies 0.4 Å off the site.", "The defect's own relaxation in HSE06 gained 0.01 eV at +1, 0.01 eV at 0, 0.03 eV at −1, 0.02 eV at −2 and 0.03 eV at −3. With self-interaction taken out, the study in r²SCAN traps an electron 0.76 eV from the conduction-band bottom, at a charge of 0. Methods can differ by half an eV or more on such a carrier, even on one structure.", "The following capture's numbers are only for information, and aren't settled, since one of its two states isn't counted as stable. At a charge of −1 the defect can capture a hole from the valence-band top, which frees 4.84 eV. The atoms then move, by 2.6 amu^½ Å in mass-weighted distance, and give 0.84 eV to phonons, so the emission peaks at 4.00 eV. Of that relaxation, 0.29 eV is the correction for the cell's size, mostly for the ions' polarisation beyond it. The motion and its forces are only those within the cell. By the forces that set off that motion, the phonons' mean energy is 62 meV, and so the Huang–Rhys factor is 14. That makes the band 0.54 eV wide at half its height in the cold, and 0.59 eV at 300 K. The two states' parabolas cross 4.7 eV up, which is the classical barrier to capture without light. Any error in HSE06's gap passes into these energies. This capture is at the level (0/−1), 4.84 eV above the valence-band top and 0.66 eV below the conduction-band bottom. That isn't among the levels above, since the state at a charge of 0 misses being stable by 0.06 eV where it comes nearest. In that state, with one unpaired electron and 58% of the atoms' spin on one Zr, it has 3 Zr at 2.07 to 2.29 Å and 1 O at 2.44 Å, where O had 3 Zr at 2.04 to 2.16 Å and 1 O at 2.54 Å.", "The levels on the other site are only for information, and are from r²SCAN's energies in the first supercell, counted from HSE06's valence-band top. On O2 it costs 0.17 eV more in mid-gap, and has (+1/0) at 4.63 eV; (0/−1) at 4.73 eV.", "HSE06 often makes so wide a gap too narrow, by a few tenths of an eV or, in the widest, by over 2 eV, so levels may lie further from one edge or both than is given, and one just inside the true gap may be missed.", "The functionals r²SCAN and HSE06 agree that this defect can turn positive (a donor level) or negative (an acceptor level), but not on its charges: in r²SCAN it is stable at a charge of +1, 0 and −1; in HSE06 at +1 and −1. A level counts here however deep it is, and needn't dope the crystal. Further charges may be stable in each. No level has a value in two of them. These results aren't independent: the hybrid starts from r²SCAN's structures and spins and tries no other charge, and r²SCAN takes HSE06's band edges. The defect wasn't calculated in DD-RSH-CAM.", "The remaining notes are on the crystal's structure and ground state.", "The crystal lies 17 meV per atom above another structure of this formula, a measured one (COD 2300296) in space group P2_1/c."]}, "run_times": {"this_property": ["Our DFT code, r²SCAN single point (12 atoms, 72 k-points): 4 s on 4 vCPUs (AMD EPYC).", "Our DFT code, HSE06 single point with band energies (12 atoms, 36 k-points, bands at 8 k-points): 55 s on 16 vCPUs (Intel Xeon).", "Our DFT code, r²SCAN single point with band energies (12 atoms, 128 k-points, bands at 4 k-points): 6 s on 4 vCPUs (AMD EPYC).", "Our DFT code, r²SCAN DFPT Γ-point phonons, permittivity and Born charges with their ground state (12 atoms, 72 k-points, further k-points of its own for the field's response): 13 s on 16 vCPUs (AMD EPYC).", "pydefect, finite-size charge corrections, 58 runs: 2 to 4 s each on 4 vCPUs, summing to 2.1 min.", "Its runs, timed or not, include those on the perfect crystal, and the semilocal search for the defect's structures."]}}